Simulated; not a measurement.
{"formula": "LaIrAuGa2", "space_group": "P4/nmm", "property": "Mössbauer parameters", "of": {"nucleus": "197Au"}, "method": {"name": "r²SCAN", "program": "dft", "known_error": "Those of linear gold(I) were 11 to 38% too small, and those of square-planar gold(III) up to 1.9 mm/s off, most of all where the measured one is near zero."}, "notes": ["Spin–orbit coupling is left out, which can move the gradients at and beside Ir and Au. In our tests it moved some heavy elements' by next to nothing, and Bi's in Bi₂Se₃ by over half.", "The line was fitted to shifts from −1.47 to +2.45 mm/s, so one outside that range may be further off."], "structure": {"origin_choice": 2, "cell": {"a": 4.353, "c": 10.527}, "sites": [["La", "2c", 0.25, 0.25, 0.2635], ["Ir", "2c", 0.25, 0.25, 0.626], ["Au", "2a", 0.75, 0.25, 0], ["Ga", "2b", 0.75, 0.25, 0.5], ["Ga", "2c", 0.25, 0.25, 0.8593]], "relaxed_in": "r²SCAN", "starting_structure": "a calculated one from the Open Quantum Materials Database"}, "values": {"sites": {"Au": {"isomer_shift_mm_per_s": null, "quadrupole_splitting_mm_per_s": 0.14, "Vzz_1e21_V_per_m2": 1.28, "asymmetry": 0, "Vzz_axis": "along c"}}}, "ground_state": {"method": "r²SCAN", "program": "dft", "energy_above_hull_meV_per_atom": 27, "magnetic_order": "none"}, "notes_on_the_results": {"notes": ["The parameters are for atoms at rest. Velocities are for the γ ray of 77.3 keV. The splitting has the sign of eQVzz, for the ground level's tabulated quadrupole moment Q of +547 mb (Stone, IAEA, INDC(NDS)-0833, 2021).", "At Au the isomer shift comes out as +3.31 mm/s.", "By Löwdin's projections in the DFT code, Au's d orbitals hold 9.60 electrons, and dxy + dx²−y² − (dxz + dyz)/2 − dz² is +0.02, with z along the axis of Vzz. These counts move charge from anions to cations, so they compare only between sites with like neighbours, and to about 0.03 electron. A positive imbalance makes Vzz more positive, but uneven p orbitals, which aren't counted, often outweigh it.", "The isomer shift is against a source in Pt, from the density at the nucleus by a straight line that is fitted to the measured shifts of 12 sites. It misses those by nearly a fifth of their range, so the shift isn't given as a value."]}, "run_times": {"this_property": ["r²SCAN single point with electric field gradients (10 atoms, 1,960 k-points): 2.5 min on 4 vCPUs (Intel Xeon).", "r²SCAN single point with electric field gradients on a coarser k-mesh as a check (10 atoms, 968 k-points): 34 s on 4 vCPUs (Intel Xeon).", "r²SCAN single point (10 atoms, 432 k-points): 26 s on 4 vCPUs (AMD EPYC).", "Together these used 14 vCPU-minutes."]}}